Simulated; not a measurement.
{"formula": "In3TeCl7", "space_group": "Cm", "property": "refractive index and optical absorption", "method": {"name": "r²SCAN+rVV10 by independent particles, moved to HSE06's gap, without excitons, local fields, phonons or spin–orbit coupling", "program": "dft", "known_error": "In our tests on 54 crystals with direct gaps over 1.2 eV, it missed the refractive index measured below the gap by 3% on average, while Abbe numbers were about a quarter too high, and absorption near the edge was often only half the measured."}, "notes": ["Local fields would lower the index and the absorption most for light polarised perpendicular to its layers. In our tests on four layered semiconductors, that index less the one within the layers was 0.2 to 0.6 too high, so a large birefringence may be half the real one, and a small one many times too small or of the wrong sign. If p, d or f levels of Te form a band edge, spin–orbit coupling mixes them, which can brighten a weak or forbidden transition, though not one that parity forbids, and can shrink the spread between polarisations.", "The onsets share the error of HSE06's gap. In our tests on 31 oxides and halides of Zn, Cd, Ga, In, Ge, Sn or Sb, HSE06's gap was nearly always narrower than the measured one, by 0.55 eV on average.", "The remaining notes are on the crystal's structure and ground state.", "The gap of a halide in r²SCAN+rVV10 is typically 25 to 35% too narrow, by our tests.", "With spin–orbit coupling a gap in r²SCAN+rVV10 is usually too narrow, so it needn't be nearer the real one than the gap without."], "caution": "Some of these results are doubtful; see the notes after them.", "structure": {"cell": {"a": 13.206, "b": 7.62, "c": 8.916, "beta": 136.37}, "sites": [["In", "2a", 0, 0, 0], ["In", "4b", 0.2378, 0.239, 0.9931], ["Te", "2a", 0.3052, 0, 0.2936], ["Cl", "2a", 0.1934, 0, 0.7456], ["Cl", "2a", 0.7104, 0, 0.7557], ["Cl", "2a", 0.7634, 0, 0.1951], ["Cl", "4b", 0.459, 0.2661, 0.7517], ["Cl", "4b", 0.5061, 0.2591, 0.2029]], "relaxed_in": "r²SCAN+rVV10", "starting_structure": "a calculated one from the Alexandria database"}, "values": {"refractive_index_at_long_wavelengths": 2.02, "electronic_permittivity": 4.09, "refractive_index_at_589_nm": 2.11, "refractive_index_at_589_nm_by_polarisation": {"at 12° from a": 2.1, "at 34° from c": 2.12, "along b": 2.12}, "birefringence_at_long_wavelengths": 0.013, "birefringence_at_589_nm": 0.02, "abbe_number": 13, "onset_of_direct_absorption_at_1_per_μm_eV": 3.2, "onset_above_band_gap_eV": 0.15, "onset_of_direct_absorption_at_10_per_μm_eV": 3.47, "direct_absorption_at_589_nm_per_μm": 0, "efficiency_of_an_ideal_solar_cell_0.5_μm_thick_by_direct_absorption_percent": 3.1}, "ground_state": {"method": "r²SCAN+rVV10", "program": "dft", "energy_above_hull_meV_per_atom": 37, "magnetic_order": "none"}, "notes_on_the_results": {"notes": ["Every transition is moved up by 0.50 eV, which makes the least direct gap 3.05 eV, as in HSE06. That is also its band gap.", "The transition across r²SCAN+rVV10's least direct gap, at Γ, is weak: its Kane energy 2|p|²/m is 0.87 eV, as a mean over polarisations. The first transition at that point whose mean Kane energy is 1 eV or more lies 0.17 eV higher.", "Some polarisation reaches 1 per μm at 3.09 eV, and at 3.24 eV all of them do, a spread of 0.15 eV. The first polarisation lies along b and the last at 58° from a, 90° apart.", "Up to 10 eV, the mean ε₂, smoothed by 0.1 eV, has peaks of 3.2 at 4.0 eV and 6.5 at 6.6 eV.", "Sunlight (AM1.5G) offers 1.6 mA/cm² above the band gap of 3.05 eV, of which a film 500 nm thick on a mirror, with no reflection at its front, absorbs 1.2. With only the radiative loss of a perfect absorber with that gap, a film's efficiency would be 3.1%.", "Spin–orbit coupling, which is left out, narrows the least direct gap by 0.12 eV, and may move the onsets by as much."]}, "run_times": {"this_property": ["HSE06 single point (11 atoms, 32 k-points): 24 s on 16 vCPUs (Intel Xeon).", "r²SCAN+rVV10 single point with independent-particle optics (11 atoms, 60 k-points, 108 bands, k·p interpolation between the k-points): 93 s on 4 vCPUs (Intel Xeon).", "r²SCAN+rVV10 single point with independent-particle optics (11 atoms, 60 k-points, 1 k-point for the optics, 24 empty bands): 71 s on 4 vCPUs (Intel Xeon).", "Together these used 17 vCPU-minutes."]}}